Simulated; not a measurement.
{"formula": "Y2CSe", "space_group": "P6_3/mmc", "property": "effective masses", "method": {"name": "r²SCAN without spin–orbit coupling or phonons, as the bare bands' conductivity masses, averaged over each edge's carriers at 300 K", "program": "The DFT code and BoltzTraP2 26.3.1"}, "notes": ["A carrier's mass is the harmonic mean over directions.", "The distance to the next band is the least at one k-point, among the states within 0.1 eV of the edge.", "Spin–orbit coupling splits a degenerate valence top, and can make the holes' density-of-states mass lighter."], "caution": "Some of these results are doubtful; see the notes after them.", "values": {"electron_mass_mₑ": 0.29, "electron_masses_by_direction_mₑ": {"in the ab plane": 0.22, "along c": 0.72}, "electron_density_of_states_mass_mₑ": 0.88, "effective_density_of_conduction_states_at_300_K_per_cm3": 2.1e+19, "conduction_bottom_at": "M", "distance_to_the_next_conduction_band_eV": 0.38, "hole_mass_mₑ": 0.43, "hole_masses_by_direction_mₑ": {"in the ab plane": 0.44, "along c": 0.4}, "hole_density_of_states_mass_mₑ": 0.65, "effective_density_of_valence_states_at_300_K_per_cm3": 1.3e+19, "valence_top_at": "Γ", "distance_to_the_next_valence_band_eV": 0.0}, "structure": {"cell": {"a": 3.766, "c": 13.25}, "sites": [["Y", "4f", "1/3", "2/3", 0.6003], ["C", "2a", 0, 0, 0], ["Se", "2c", "1/3", "2/3", 0.25]], "relaxed_in": "r²SCAN", "starting_structure": "a calculated one from the Open Quantum Materials Database"}, "ground_state": {"method": "r²SCAN", "program": "dft", "energy_above_hull_meV_per_atom": 12, "magnetic_order": "none"}, "notes_on_the_results": {"notes": ["Two bands meet at the valence top, to within 5 meV.", "The gap of these bands, 0.22 eV, is well under HSE06's with spin–orbit coupling, 0.43, so a light band's mass is probably too light.", "The remaining notes are on the crystal's structure and ground state.", "The crystal lies 12 meV per atom above another structure of this formula, one from Alexandria in space group R-3m.", "In r²SCAN, a gap as narrow as this crystal's is often half the real one, or less."], "on_the_method": {"known_error": "These bands' gap is far from HSE06's, which our tests don't cover, and a light band's mass can then be off by a factor of two or more."}}, "run_times": {"this_property": ["r²SCAN single point with band energies, 4 runs (8 atoms, 192 k-points): from 9 s (bands at 48 k-points) to 12 s (bands at 73 k-points) on 4 vCPUs (AMD EPYC), summing to 42 s.", "r²SCAN single point with band energies, 2 runs (8 atoms, 192 k-points, bands at 320 k-points): 9 s each on 16 vCPUs (AMD EPYC).", "BoltzTraP2, band interpolation and Boltzmann transport (8 atoms, 6 bands, 323 irreducible k-points): 35 s on 4 vCPUs (Intel Xeon).", "Together these used 9.9 vCPU-minutes."]}}